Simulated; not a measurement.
{"formula": "MgTiCu4In2", "space_group": "P4/mmm", "property": "relaxed structure and formation energy", "method": {"name": "r²SCAN", "program": "dft", "known_error": "On alloys and other crystals with few anions or none in our tests, it missed measured formation enthalpies by 0.05 eV per atom and volumes by 1.5% on average. Its competing phases and elements may have used any of our builds. Put on one zero, their energies agreed within 0.13 meV per atom in nine of ten, but about one magnetic run in fifty ended in another state."}, "notes": ["A learned potential took the relaxation's first steps, and DFT finished it. No distortion of lower symmetry was looked for, except any that an order of spins or orbitals brings, so the crystal may be unstable against one.", "The hull is built from a list of measured and predicted phases of these elements, in the same method. Most of those were relaxed by a learned potential and then loosely by DFT, which in a few left the potential's cell as it was.", "In our tests the cohesive energies of 22 transition metals missed by 0.4 eV per atom on average, and a compound carries its elements' errors in proportion.", "The states at the Fermi level are averaged over about 0.1 eV.", "A label such as In1 counts that element's sites, in the structure's order.", "Our list of phases has no other structure of this formula, so none was compared."], "caution": "Some of these results are doubtful; see the notes after them.", "structure": {"cell": {"a": 4.408, "c": 6.297}, "sites": [["Mg", "1a", 0, 0, 0], ["Ti", "1d", 0.5, 0.5, 0.5], ["Cu", "4i", 0, 0.5, 0.2591], ["In", "1b", 0, 0, 0.5], ["In", "1c", 0.5, 0.5, 0]], "relaxed_in": "r²SCAN", "before_relaxation": {"source": "a calculated one from the Open Quantum Materials Database", "space_group": "P4/mmm", "cell": {"a": 4.438, "c": 6.288}, "sites": [["Mg", "1a", 0, 0, 0], ["Ti", "1d", 0.5, 0.5, 0.5], ["Cu", "4i", 0, 0.5, 0.2577], ["In", "1b", 0, 0, 0.5], ["In", "1c", 0.5, 0.5, 0]]}}, "values": {"formation_energy_eV_per_atom": -0.129, "energy_above_hull_meV_per_atom": 35, "cohesive_energy_eV_per_atom": 3.47, "band_gap_eV": 0.0, "states_at_fermi_level_per_eV_per_atom": 0.2, "unenhanced_sommerfeld_coefficient_mJ_per_K2_per_mol_of_atoms": 0.46, "density_g_per_cm3": 7.54, "volume_Å3_per_atom": 15.3, "magnetic_order": "antiferromagnetic", "kind_of_order_is_decided_in_this_method": true, "net_moment_μB_per_formula_unit": 0.0, "dimensions_of_bonding": 3, "is_polar": false, "nearest_neighbours_Å": {"Cu–In": 2.68, "Ti–Cu": 2.68, "Mg–Cu": 2.74}, "neighbours": {"Mg": "8 Cu at 2.74 Å and 6 In (4 at 3.12 and 2 at 3.15 Å)", "Ti": "8 Cu at 2.68 Å and 6 In (4 at 3.12 and 2 at 3.15 Å)", "Cu": "2 Ti at 2.68 Å, 4 In (2 at 2.68 and 2 at 2.74 Å), 2 Mg at 2.74 Å and 5 Cu (1 at 3.03 and 4 at 3.12 Å)", "In1": "8 Cu at 2.68 Å, 4 Ti at 3.12 Å and 2 Mg at 3.15 Å", "In2": "8 Cu at 2.74 Å, 4 Mg at 3.12 Å and 2 Ti at 3.15 Å"}, "lowest_mixture_of_other_formulas": [{"formula": "MgCu4In", "space_group": "F-43m", "share_of_atoms": 0.525, "formation_energy_eV_per_atom": -0.121, "structure_is_from": "the Materials Project"}, {"formula": "Ti2Cu2In", "space_group": "P4_2/mnm", "share_of_atoms": 0.188, "formation_energy_eV_per_atom": -0.223, "structure_is_by_analogy": true}, {"formula": "Ti2In5", "space_group": "P4/mbm", "share_of_atoms": 0.175, "formation_energy_eV_per_atom": -0.251, "structure_is_from": "the Materials Project"}, {"formula": "MgCu2", "space_group": "Fd-3m", "share_of_atoms": 0.113, "formation_energy_eV_per_atom": -0.126, "structure_is_from": "the Materials Project"}], "energy_above_that_mixture_meV_per_atom": 35}, "notes_on_the_results": {"notes": ["The formation energy is relative to hcp Mg, ω-Ti (lower in r²SCAN than its usual form), fcc Cu and tetragonal In.", "Only some starts reach its moments, and DFT often gives such a metal moments that the real one lacks, so this one's may not be real.", "Its electrons could fill whole bands, but these overlap the next by at least 1.15 eV."]}, "run_times": {"relaxation_and_ground_state": ["The learned potential PET-MAD, first guess at the structure, which DFT may not use (8 atoms): 11 s on 4 vCPUs (AMD EPYC).", "r²SCAN single point, 11 runs: from 6 s (8 atoms, 256 k-points, light settings) to 37 s (16 atoms, 128 k-points, spin-polarised, light settings) on 4 vCPUs (AMD EPYC), summing to 3.1 min.", "r²SCAN single point, 3 runs (16 atoms, spin-polarised): from 14 s (128 k-points, light settings) to 21 s (400 k-points) on 16 vCPUs (AMD EPYC), summing to 52 s.", "r²SCAN relaxation (8 atoms, 294 k-points, 5 steps): 12 s on 4 vCPUs (AMD EPYC).", "r²SCAN relaxation, 3 runs (spin-polarised, 5 steps): from 12 s (8 atoms, 294 k-points) to 37 s (16 atoms, 400 k-points) on 16 vCPUs, summing to 64 s.", "r²SCAN single point with band energies (16 atoms, 400 k-points, bands at 99 k-points, spin-polarised): 27 s on 16 vCPUs (AMD EPYC).", "Together these used 52 vCPU-minutes."]}}